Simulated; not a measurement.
{"formula": "Na2S2", "space_group": "P6_3/mmc", "property": "formation and cohesive energy", "units": {"formation energy": "eV per atom", "cohesive energy": "eV per atom"}, "notes": ["These energies are for 0 K, without zero-point motion, and without spin–orbit coupling unless their method names it.", "The starting structure is a calculated one from the Materials Project, with 8 atoms in the primitive cell.", "This is β-Na₂S₂, one of its two hexagonal forms.", "A method without structure_from relaxed the crystal itself. Its time sums all of its runs on this crystal, with any search of magnetic orders. A method with structure_from starts from that ground state, whose runs its time leaves out, and so does one with relaxed_again_from, which then relaxes the crystal by its own method. Runs on elements and free atoms, which many crystals share, are mostly left out too. Machines differ, so like runs' times can differ severalfold. K-points are counted before symmetry."], "calculated": {"learned potentials": [{"method": "MACE-MPA-0 (a learned potential that was trained on PBE), at its own relaxed structure and not DFT's", "program": "UPET 0.3.1; MACE 0.3.16; ASE 3.30", "values": {"formation energy": -0.83}, "vCPU_hours": 0.53, "longest_run": "The learned potentials MACE-MPA-0, PET-MAD, PET-OMat and PET-OMATPES, relaxation in each (32 atoms): 1.9 min on 4 vCPUs (AMD EPYC)", "time_is_shared_with": ["PET-MAD", "PET-OMATPES", "PET-OMat"]}, {"method": "PET-MAD (a learned potential that was trained on r²SCAN), at its own relaxed structure and not DFT's", "program": "UPET 0.3.1; MACE 0.3.16; ASE 3.30", "values": {"formation energy": -1.015}, "vCPU_hours": 0.53, "longest_run": "The learned potentials MACE-MPA-0, PET-MAD, PET-OMat and PET-OMATPES, relaxation in each (32 atoms): 1.9 min on 4 vCPUs (AMD EPYC)", "time_is_shared_with": ["PET-OMATPES", "PET-OMat", "MACE-MPA-0"]}, {"method": "PET-OMat (a learned potential that was trained on PBE), at its own relaxed structure and not DFT's", "program": "UPET 0.3.1; MACE 0.3.16; ASE 3.30", "values": {"formation energy": -0.837}, "vCPU_hours": 0.53, "longest_run": "The learned potentials MACE-MPA-0, PET-MAD, PET-OMat and PET-OMATPES, relaxation in each (32 atoms): 1.9 min on 4 vCPUs (AMD EPYC)", "time_is_shared_with": ["PET-MAD", "PET-OMATPES", "MACE-MPA-0"]}, {"method": "PET-OMATPES (a learned potential that was trained on r²SCAN), at its own relaxed structure and not DFT's", "program": "UPET 0.3.1; MACE 0.3.16; ASE 3.30", "values": {"formation energy": -1.013}, "vCPU_hours": 0.53, "longest_run": "The learned potentials MACE-MPA-0, PET-MAD, PET-OMat and PET-OMATPES, relaxation in each (32 atoms): 1.9 min on 4 vCPUs (AMD EPYC)", "time_is_shared_with": ["PET-MAD", "PET-OMat", "MACE-MPA-0"]}], "the local density approximation": [{"method": "LDA", "program": "our DFT code", "notes": ["Its PAW files were made for PBE, and in tests two programs' LDA formation energies typically differed by 0.01 eV per atom, and by 0.02 in oxides."], "values": {"formation energy": -0.877}, "vCPU_hours": 0.016, "longest_run": "Our DFT code, LDA single point (8 atoms, 81 k-points, spin-polarised): 3 s on 4 vCPUs (AMD EPYC)"}], "GGAs": [{"method": "BLYP", "program": "our DFT code", "values": {"formation energy": -0.936}, "vCPU_hours": 0.028, "longest_run": "Our DFT code, BLYP single point (8 atoms, 256 k-points): 10 s on 4 vCPUs (Intel Xeon)"}, {"method": "PBE", "program": "VASP 6.6.1", "values": {"formation energy": -0.84}}, {"method": "PBE", "program": "our DFT code", "values": {"formation energy": -0.843}, "vCPU_hours": 0.017, "longest_run": "Our DFT code, PBE single point (8 atoms, 75 k-points, spin-polarised): 3 s on 4 vCPUs (AMD EPYC)"}, {"method": "PBEsol", "program": "our DFT code", "values": {"formation energy": -0.841}, "vCPU_hours": 0.041, "longest_run": "Our DFT code, PBEsol relaxation (8 atoms, 75 k-points, 5 steps): 12 s on 4 vCPUs (Intel Xeon)"}, {"method": "PBEsol", "program": "VASP 6.6.1", "values": {"formation energy": -0.838}}, {"method": "revPBE", "program": "our DFT code", "values": {"formation energy": -0.805}, "vCPU_hours": 0.032, "longest_run": "Our DFT code, revPBE single point (8 atoms, 75 k-points, spin-polarised): 11 s on 4 vCPUs (Intel Xeon)"}, {"method": "RPBE", "program": "our DFT code", "values": {"formation energy": -0.803}, "vCPU_hours": 0.046, "longest_run": "Our DFT code, RPBE single point with band energies (8 atoms, 75 k-points, bands at 45 k-points): 14 s on 4 vCPUs (Intel Xeon)"}], "GGAs with dispersion forces": [{"method": "BEEF-vdW", "program": "VASP 6.6.1", "values": {"formation energy": -0.898}}, {"method": "optB86b-vdW", "program": "VASP 6.6.1", "values": {"formation energy": -0.915}}, {"method": "optB88-vdW", "program": "VASP 6.6.1", "values": {"formation energy": -0.969}}, {"method": "PBE+D3", "program": "our DFT code", "values": {"formation energy": -0.918}, "vCPU_hours": 0.03, "longest_run": "Our DFT code, PBE+D3 single point with band energies (8 atoms, 75 k-points, bands at 60 k-points): 14 s on 4 vCPUs (Intel Xeon)"}, {"method": "rev-vdW-DF2", "program": "VASP 6.6.1", "values": {"formation energy": -0.904}}, {"method": "revPBE+D3", "program": "our DFT code", "values": {"formation energy": -0.961}, "vCPU_hours": 0.03, "longest_run": "Our DFT code, revPBE+D3 single point (8 atoms, 324 k-points): 11 s on 4 vCPUs (Intel Xeon)"}, {"method": "rVV10", "program": "VASP 6.6.1", "values": {"formation energy": -0.924}}, {"method": "vdW-DF-cx", "program": "VASP 6.6.1", "values": {"formation energy": -0.889}}, {"method": "vdW-DF2", "program": "VASP 6.6.1", "values": {"formation energy": -1.027}}, {"method": "vdW-DF3-opt2", "program": "VASP 6.6.1", "values": {"formation energy": -0.902}}, {"method": "BEEF-vdW, with its ensemble's spread", "program": "VASP 6.6.1", "relaxed_again_from": "r²SCAN", "uncertainty_of_the_calculation": {"formation energy": 0.15}, "values": {"formation energy": -0.898}}], "meta-GGAs": [{"method": "LAK", "program": "VASP 6.6.1", "values": {"formation energy": -1.042}}, {"method": "MS2", "program": "VASP 6.6.1", "values": {"formation energy": -0.956}}, {"method": "OFR2", "program": "VASP 6.6.1", "notes": ["In our tests this functional took one or more elements, which it isn't run on, to energies that seem too low by over 0.1 eV per atom. A compound could do the same."], "values": {"formation energy": -0.903}}, {"method": "revTPSS", "program": "VASP 6.6.1", "notes": ["In our tests this functional took one or more elements, which it isn't run on, to energies that seem too low by over 0.1 eV per atom. A compound could do the same."], "values": {"formation energy": -0.906}}, {"method": "r²SCAN", "program": "our DFT code", "values": {"formation energy": -1.007, "cohesive energy": 3.02}, "vCPU_hours": 0.061, "longest_run": "Our DFT code, r²SCAN single point with band energies (8 atoms, 75 k-points, bands at 45 k-points): 15 s on 4 vCPUs (Intel Xeon)"}, {"method": "r²SCAN", "program": "VASP 6.6.1", "values": {"formation energy": -1.019, "cohesive energy": 3.02}}, {"method": "r²SCAN", "program": "ABINIT 10.8.3", "values": {"formation energy": -1.006}}, {"method": "r²SCAN+D3", "program": "our DFT code", "values": {"formation energy": -1.039}, "vCPU_hours": 0.03, "longest_run": "Our DFT code, r²SCAN+D3 single point (8 atoms, 75 k-points, spin-polarised): 13 s on 4 vCPUs (Intel Xeon)"}, {"method": "r²SCAN+D4", "program": "our DFT code", "values": {"formation energy": -1.008}, "vCPU_hours": 0.048, "longest_run": "Our DFT code, r²SCAN+D4 single point (8 atoms, 75 k-points, spin-polarised): 14 s on 4 vCPUs (Intel Xeon)"}, {"method": "r²SCAN+rVV10", "program": "our DFT code", "values": {"formation energy": -1.01, "cohesive energy": 3.12}, "vCPU_hours": 0.021, "longest_run": "Our DFT code, r²SCAN+rVV10 single point (8 atoms, 75 k-points, spin-polarised): 4 s on 4 vCPUs (AMD EPYC)"}, {"method": "r²SCAN-L", "program": "VASP 6.6.1", "notes": ["In our tests this functional took one or more elements, which it isn't run on, to energies that seem too low by over 0.1 eV per atom. A compound could do the same."], "values": {"formation energy": -0.987}}, {"method": "SCAN", "program": "VASP 6.6.1", "values": {"formation energy": -1.02}}], "hybrid functionals": [{"method": "B3LYP", "program": "our DFT code", "values": {"formation energy": -1.02}, "vCPU_hours": 0.27, "longest_run": "Our DFT code, B3LYP relaxation (8 atoms, 50 k-points, 5 steps): 37 s on 16 vCPUs (AMD EPYC)"}, {"method": "HSE06", "program": "our DFT code", "values": {"formation energy": -0.924}, "vCPU_hours": 0.22, "longest_run": "Our DFT code, HSE06 relaxation (8 atoms, 50 k-points, 5 steps): 29 s on 16 vCPUs (AMD EPYC)"}, {"method": "HSE06", "program": "VASP 6.6.1", "values": {"formation energy": -0.916}}, {"method": "HSE06+D3", "program": "our DFT code", "values": {"formation energy": -1.021}, "vCPU_hours": 0.21, "longest_run": "Our DFT code, HSE06+D3 relaxation (8 atoms, 50 k-points, 5 steps): 32 s on 16 vCPUs (Intel Xeon)"}, {"method": "HSEsol", "program": "our DFT code", "values": {"formation energy": -0.932}, "vCPU_hours": 0.24, "longest_run": "Our DFT code, HSEsol relaxation (8 atoms, 50 k-points, 4 steps): 23 s on 16 vCPUs (AMD EPYC)"}, {"method": "PBE0", "program": "our DFT code", "values": {"formation energy": -0.935}, "vCPU_hours": 0.23, "longest_run": "Our DFT code, PBE0 relaxation (8 atoms, 50 k-points, 5 steps): 25 s on 16 vCPUs (Intel Xeon)"}, {"method": "r²SCAN0", "program": "our DFT code", "values": {"formation energy": -1.042}, "vCPU_hours": 0.14, "longest_run": "Our DFT code, r²SCAN relaxation (8 atoms, 75 k-points, 5 steps): 14 s on 4 vCPUs (Intel Xeon)"}, {"method": "r²SCANh", "program": "our DFT code", "values": {"formation energy": -1.022}, "vCPU_hours": 0.19, "longest_run": "Our DFT code, r²SCANh relaxation (8 atoms, 50 k-points, 3 steps): 24 s on 16 vCPUs (AMD EPYC)"}], "the RPA": [{"method": "RPA", "program": "VASP 6.6.1", "structure_from": "r²SCAN", "uncertainty_of_the_calculation": {"formation energy": 0.03, "cohesive energy": 0.05}, "notes": ["The RPA's orbitals, r²SCAN's and not PBEsol's, were chosen here partly because they matched measured energies and volumes slightly better, in tests that may have included this crystal.", "In our tests on seven salts of Na, the RPA's formation energies on r²SCAN's orbitals were lower in VASP than in a second program, by 0.02 to 0.04 eV per atom."], "values": {"formation energy": -1.08, "cohesive energy": 2.95}}], "quantum Monte Carlo and coupled clusters": [{"method": "AFQMC", "program": "Our DFT code; VASP 6.6.1", "structure_from": "r²SCAN", "uncertainty_of_the_calculation": {"cohesive energy": 0.11}, "notes": ["Our DFT code calculated the energy by auxiliary-field quantum Monte Carlo (AFQMC) for the structure that r²SCAN relaxed, in a supercell of 8 atoms at one k-point, with a basis made from PBEsol's orbitals. VASP carried it to the infinite crystal by the random-phase approximation (RPA) on Hartree–Fock orbitals."], "values": {"cohesive energy": 3.08}}, {"method": "diffusion Monte Carlo", "program": "QMCPACK 4.4.0; Quantum ESPRESSO 7.5", "structure_from": "r²SCAN", "uncertainty_of_the_calculation": {"cohesive energy": 0.07}, "values": {"cohesive energy": 3.07}}]}, "without_a_value": [{"methods": ["AM05 in VASP"], "why": "It ran, and gave no value of this that we count. Its report says: Elemental S couldn't be calculated in AM05, so there is no formation energy."}]}